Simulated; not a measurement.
{"formula": "NbSe3", "space_group": "P2_1/m", "property": "relaxed structure and ground state", "method": {"name": "optB88-vdW", "program": "VASP 6.6.1", "in_general": "The crystal is relaxed with density functional theory in VASP, a plane-wave PAW code, using optB88-vdW, a nonlocal van der Waals functional, with spin. DFT starts from a learned potential's guess (PET-MAD or PET-OMat) where that lies near the starting structure, and from the starting structure too where the guess goes far. A few collinear magnetic orders are tried wherever a moment survives, and the relaxation keeps the starting symmetry unless such an order lowers it. All this is at 0 K, for perfectly ordered crystals, without zero-point energy, spin–orbit coupling or a Hubbard U. VASP gives the energies, forces and stresses, and our own optimiser moves the atoms and the cell, with the stress corrected for the finite cutoff."}, "structure": {"cell": {"a": 10.164, "b": 3.514, "c": 15.713, "beta": 108.09}, "sites": [["Nb", "2e", 0.0365, 0.25, 0.3825], ["Nb", "2e", 0.333, 0.25, 0.0389], ["Nb", "2e", 0.3884, 0.25, 0.7072], ["Se", "2e", 0.1234, 0.25, 0.5674], ["Se", "2e", 0.4053, 0.25, 0.224], ["Se", "2e", 0.462, 0.25, 0.906], ["Se", "2e", 0.5791, 0.25, 0.4117], ["Se", "2e", 0.7531, 0.25, 0.5844], ["Se", "2e", 0.7795, 0.25, 0.2516], ["Se", "2e", 0.8283, 0.25, 0.0761], ["Se", "2e", 0.8397, 0.25, 0.924], ["Se", "2e", 0.9343, 0.25, 0.7377]], "relaxed_in": "optB88-vdW", "starting_structure": "a measured one from the Crystallography Open Database", "before_relaxation": {"space_group": "P2_1/m", "cell": {"a": 10.009, "b": 3.48, "c": 15.497, "beta": 108.04}, "sites": [["Nb", "2e", 0.0347, 0.25, 0.3815], ["Nb", "2e", 0.3329, 0.25, 0.0387], ["Nb", "2e", 0.3897, 0.25, 0.7059], ["Se", "2e", 0.1244, 0.25, 0.5665], ["Se", "2e", 0.4029, 0.25, 0.2241], ["Se", "2e", 0.4613, 0.25, 0.9054], ["Se", "2e", 0.5775, 0.25, 0.4131], ["Se", "2e", 0.7533, 0.25, 0.5877], ["Se", "2e", 0.7785, 0.25, 0.2512], ["Se", "2e", 0.8312, 0.25, 0.0755], ["Se", "2e", 0.842, 0.25, 0.9246], ["Se", "2e", 0.9355, 0.25, 0.739]]}}, "values": {"volume_Å3_per_atom": 22.23, "density_g_per_cm3": 6.16, "formation_energy_eV_per_atom": -0.701, "band_gap_eV": 0.0, "magnetic_order": "none"}, "measured": ["Measured at 145 K: a = 10.009 Å, b = 3.480 Å, c = 15.497 Å and β = 108.04° (Hodeau et al., Journal of Physics C Solid State Physics, 1978; COD 1009037). The relaxed volume is 3.9% larger. In the measured cell, the relaxed fractional coordinates put every atom within 0.06 Å of its measured place."], "notes_on_the_results": {"notes": ["Relaxed NbSe₃: space group P2_1/m, 24 atoms in the primitive cell, 22.23 Å³ per atom, 6.16 g/cm³", "Neighbours: Nb1 and Nb2 have 8 Se at 2.66 to 2.79 Å. Nb3 has 8 Se at 2.66 to 2.98 Å. Se1 and Se3 have 4 Nb at 2.66 to 2.98 Å. Se2 and Se6 have 3 Nb at 2.67 to 2.78 Å and 1 Se at 2.93 to 2.95 Å. Se4 and Se5 have 2 Nb at 2.66 to 2.69 Å and 2 Se at 2.54 to 2.93 Å. Se7 has 2 Se at 2.43 and 2.95 Å and 2 Nb at 2.68 Å. Se8 and Se9 have 1 Se at 2.43 to 2.54 Å and 2 Nb at 2.66 to 2.67 Å. The shortest Nb–Nb distance is 3.51 Å.", "The strongest bonds, judged by their lengths, form layers, and the shortest contact between those is Se–Se at 3.35 Å.", "DFT ends in this structure both from the starting structure and from a learned potential's guess.", "Formation energy: −0.701 eV per atom, from bcc Nb (space group Im-3m) and trigonal Se (space group P3_121).", "Magnetism: no moments. No lower state came from starting with parallel spins.", "Band gap (optB88-vdW): none, so it is a metal. The density of states at the Fermi level, averaged over about 0.1 eV, is 0.19 per eV per atom."]}, "run_times": {"this_calculation": ["The learned potential PET-MAD, first guess at the structure, which DFT may not use (24 atoms): 16 s on 4 vCPUs (AMD EPYC).", "VASP, optB88-vdW single point, 4 runs (24 atoms, light settings): from 2.2 min (12 k-points, spin-polarised) to 8.0 min (15 k-points, spin-polarised) on 32 vCPUs (AMD EPYC), summing to 18 min.", "The learned potential PET-OMat, finite-difference Hessian to precondition DFT's relaxation, 3 runs (24 atoms): 12 to 14 s each on 4 vCPUs (AMD EPYC), summing to 39 s.", "VASP, optB88-vdW relaxation, 3 runs (24 atoms): from 9.6 min (18 k-points, 4 steps) to 16 min (84 k-points, 3 steps) on 32 vCPUs, summing to 42 min.", "VASP, optB88-vdW single point with band energies (24 atoms, 84 k-points, bands at 98 k-points): 27 min on 32 vCPUs (AMD EPYC).", "Together these used 46 vCPU-hours."]}}